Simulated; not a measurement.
{"formula": "La2Pt4InSn", "space_group": "P-3m1", "property": "Bader charges", "method": {"name": "r²SCAN, with Bader's analysis of the density", "program": "our DFT code", "known_error": "In our tests on over 100 crystals, our DFT code's and VASP's mean charges of an element differed by 0.01 e in the median, and by about 0.3 e at most, in perchlorates, where our DFT code's match a calculation with all the electrons."}, "notes": ["A Bader charge is not an oxidation state: in a salt it's usually smaller, and in an alloy it also counts how the atoms share the space.", "Our own script averages the atoms' charges, and gives any maximum of the density on a bond between two like atoms of a non-metal or metalloid to those atoms.", "Electrons between the atoms, as in an electride, count as an atom's unless the density has a maximum there.", "The values leave out spin–orbit coupling."], "values": {"mean_charges_e": {"La": 1.64, "Pt": -1.11, "In": 0.61, "Sn": 0.54}, "mean_basin_volumes_Å3": {"La": 20.6, "Pt": 24.0, "In": 18.8, "Sn": 20.6}}, "structure": {"cell": {"a": 4.617, "c": 9.564}, "sites": [["La", "2d", "1/3", "2/3", 0.249], ["Pt", "2d", "1/3", "2/3", 0.5796], ["Pt", "2d", "1/3", "2/3", 0.9194], ["In", "1a", 0, 0, 0], ["Sn", "1b", 0, 0, 0.5]], "relaxed_in": "r²SCAN", "starting_structure": "a calculated one from the Open Quantum Materials Database"}, "ground_state": {"method": "r²SCAN", "program": "our DFT code", "energy_above_hull_meV_per_atom": 32, "magnetic_order": "none"}, "run_times": {"this_property": ["Our DFT code, r²SCAN single point with Bader charges (8 atoms, 576 k-points): 28 s on 4 vCPUs (AMD EPYC)."]}}